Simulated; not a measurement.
{"formula": "CuS2", "space_group": "R-3m", "property": "orbital make-up of the electronic states", "method": {"name": "r²SCAN, with Löwdin's projections of the states", "program": "our DFT code", "known_error": "In our tests on 61 crystals, our DFT code and VASP agreed within 0.05 eV on a centre and 1 point on a share nine times in ten, but another choice of orbitals often changes a share by 10 to 60% of itself, and typically moves a centre by 0.1 eV, or by 0.3 for an early metal's d and 0.7 for a metal's p."}, "notes": ["Our DFT code projects the states on free atoms' orbitals, made orthogonal by Löwdin's method, and our own script averages over energy, so counts and shares are approximate.", "A shell's centre is the mean energy of the middle 80% of its filled states, over all its element's atoms, and its marks are the means around their 10% and 90% points. Its count includes its share of the bonds, so a formally empty shell has one too.", "Energies are from the Fermi level, and states are counted down to −12 eV, or −17 for S 3p. A shell may have gaps between its marks, so its centre is a mean and needn't be a level. Weight in a distant band can pull a mark far out, and the centre too.", "Densities of states are of both spins, and are converged to about 5%, except beside narrow peaks and in dips. Those at the Fermi level are averaged over about 0.1 eV, so beside a steep edge they take in its tail.", "The rest of the states lies in shells that aren't named, such as most elements' outer s, or in no orbital, as between the atoms. Most metals' empty p shells aren't projected on, so their neighbours' counts and shares take in part of that weight."], "caution": "The crystal's structure or ground state is in some doubt; see the notes after the results.", "values": {"filled_shells": {"Cu 3d": {"electrons_per_atom": 9.6, "centre_eV": -2.79, "lower_mark_eV": -4.5, "upper_mark_eV": -1.4}, "S 3p": {"electrons_per_atom": 4.4, "centre_eV": -4.51, "lower_mark_eV": -8.3, "upper_mark_eV": -1.1}}, "states_at_the_fermi_level_per_eV_per_atom": 0.43, "mean_states_per_eV_per_atom_in_ranges_from_the_fermi_level": {"−1.5 to 0 eV": 0.56, "−0.3 to 0 eV": 0.42, "0 to 0.3 eV": 0.39, "0 to 1.5 eV": 0.22}, "shares_at_the_fermi_level_percent": {"S 3p": 68, "Cu 3d": 27, "the rest": 6}, "states_at_the_fermi_level_per_eV_per_atom_of_its_element": {"Cu 3d": 0.34, "S 3p": 0.43}}, "structure": {"cell": {"a": 3.659, "c": 13.333}, "sites": [["Cu", "3a", 0, 0, 0], ["S", "6c", 0, 0, 0.424]], "relaxed_in": "r²SCAN", "starting_structure": "a calculated one from the Alexandria database"}, "ground_state": {"method": "r²SCAN", "program": "our DFT code", "energy_above_hull_meV_per_atom": 42, "magnetic_order": "none"}, "notes_on_the_results": {"notes": ["Within 1.5 eV of the Fermi level the density of states, per eV and atom and averaged over about 0.1 eV, is highest (0.89) at −1.10 eV. It stays above half of that from −1.83 to −0.78 eV, which reaches beyond those 1.5 eV. Unaveraged, it is under 0.002, as in a gap or a very light band, from about +1.18 to +1.43 eV.", "The remaining notes are on the crystal's structure and ground state.", "Another structure of this formula, one from the Materials Project in space group Pnnm, lies 34 meV per atom below the crystal."]}, "run_times": {"this_property": ["Our DFT code, r²SCAN single point with density of states (3 atoms, 12×12×12 k-mesh, 21×21×21 k-mesh for the density of states): 31 s on 4 vCPUs (Intel Xeon)."]}}